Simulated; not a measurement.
{"formula": "C8H12N2O4", "space_group": "P-1", "property": "spin–orbit splittings at the band edges", "method": {"name": "r²SCAN with spin–orbit coupling", "program": "dft", "known_error": "In our tests on 11 semiconductors with no atom heavier than tellurium, r²SCAN's split-off energies were typically 5% under the measured ones (in Carrier and Wei, arXiv:cond-mat/0403409), while its gaps are usually too narrow, and its spin splittings have had only one test against measurement (Sakano et al., arXiv:1205.3005)."}, "notes": ["The bands, and so the gap, were made self-consistent with spin–orbit coupling, with no atom moved.", "The crystal has an inversion, which with time reversal keeps every level twofold, so no band's spins are split.", "Coordinates of k are in the reciprocal axes of the conventional cell.", "The remaining notes are on the crystal's structure and ground state.", "In a crystal of molecules, the gap in r²SCAN+rVV10 was typically 35 to 45% narrower than by G₀W₀ in our tests."], "structure": {"cell": {"a": 5.349, "b": 7.888, "c": 11.682, "alpha": 68.74, "beta": 87.71, "gamma": 90.5}, "sites": [["C", "2i", -0.008, 0.0478, 0.3783], ["C", "2i", 0.0148, 0.1653, 0.0073], ["C", "2i", 0.1572, 0.4064, 0.6516], ["C", "2i", 0.1878, 0.8956, 0.5552], ["C", "2i", 0.2007, 0.1043, 0.9465], ["C", "2i", 0.2998, 0.4593, 0.1933], ["C", "2i", 0.3453, 0.3122, 0.5991], ["C", "2i", 0.495, 0.6317, 0.851], ["H", "2i", -0.0134, 0.087, 0.2794], ["H", "2i", -0.0034, 0.3133, 0.6904], ["H", "2i", 0.0256, 0.2991, 0.0128], ["H", "2i", 0.0892, 0.5258, 0.5797], ["H", "2i", 0.1192, 0.4304, 0.1634], ["H", "2i", 0.2316, 0.4426, 0.7254], ["H", "2i", 0.2917, 0.4073, 0.2939], ["H", "2i", 0.3421, 0.8113, 0.5982], ["H", "2i", 0.363, 0.1892, 0.9024], ["H", "2i", 0.336, 0.6053, 0.1602], ["H", "2i", 0.4074, 0.8571, 0.869], ["H", "2i", 0.3863, 0.8553, 0.3607], ["O", "2i", 0.2934, 0.5586, 0.8962], ["O", "2i", 0.3536, 0.3236, 0.492], ["O", "2i", 0.4505, 0.1958, 0.1669], ["O", "2i", 0.4974, 0.2079, 0.6814], ["N", "2i", 0.1857, 0.9397, 0.9392], ["N", "2i", 0.1788, 0.9434, 0.4337]], "relaxed_in": "r²SCAN+rVV10", "starting_structure": "a measured one from the Crystallography Open Database"}, "values": {"r²SCAN_gap_without_the_coupling_eV": 3.34, "r²SCAN_gap_with_the_coupling_eV": 3.34, "valence_top_at": "zone-boundary point k = (0, 0, 0.5)", "conduction_bottom_at": "zone-boundary point k = (0, 0.5, 0)", "valence_spin_splitting_meV": 0, "valence_spin_splitting_coefficient_α_eV_Å": 0, "conduction_spin_splitting_meV": 0, "conduction_spin_splitting_coefficient_α_eV_Å": 0}, "ground_state": {"method": "r²SCAN+rVV10", "program": "dft", "energy_above_hull_meV_per_atom": 180, "magnetic_order": "none"}, "notes_on_the_results": {"notes": ["Without the coupling, neither edge is a threefold level that lies clear of the other bands, so no split-off energy is given.", "The remaining notes are on the crystal's structure and ground state.", "Its volume ends 9% smaller than in the measured structure from which it began. The calculation leaves out thermal and zero-point expansion."]}, "run_times": {"this_property": ["r²SCAN single point, 2 runs (52 atoms): 7 s (24 k-points) and 22 s (96 k-points) on 16 vCPUs (AMD EPYC).", "r²SCAN single point with band energies, 2 runs (52 atoms, 24 k-points): 18 s (bands at 45 k-points) and 21 s (bands at 111 k-points) on 16 vCPUs (AMD EPYC).", "r²SCAN+SOC single point with band energies (52 atoms, 24 k-points, with a search for the band edges over many further k-points): 19 s on 16 vCPUs (AMD EPYC).", "Together these used 23 vCPU-minutes."]}}